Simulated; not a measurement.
{"step": "Mo(CO)6* → Mo(CO)5* + CO*", "covered_by": "CO*, 8 in the cell, or 4.6 a nm²", "face": "Mo(110)", "about": "Part of a network of reactions for the thermal atomic layer deposition of Mo on itself. The slab was cut from the crystal at rev-vdW-DF2's lattice (a = 3.149 Å), and is 6.7 Å thick, with its lowest 50% of atoms held. In rev-vdW-DF2's tests of this slab with Cl, CO and an adatom, a finer k-mesh than the energies' moved an energy of adsorption by up to 0.03 eV (1.5%), a wider cell (where the site was the same) by 0.02 eV (0.8%), and more held layers by 0.02 eV (0.9%), where the percentages are of those energies' mean size. ", "method": "Plane-wave PAW DFT in our DFT code. rev-vdW-DF2 made the structures and vibrations, from starts that learned potentials proposed, and r²SCAN+rVV10, optB88-vdW and RPBE are single points on those structures. optB88-vdW is close kin to rev-vdW-DF2, so their agreement shows little. RPBE has no dispersion, so it binds large fragments too weakly, to the slab and to each other. A star marks what is adsorbed. Energies are electronic, with no zero-point energy unless they say so. PET-MAD ran with D3 dispersion. The slab is Mo100, with its lowest 50 atoms held, in a cell of 1.75 nm² by 25 Å, with a dipole correction. Its k-mesh is 2×2 shifted for structures and 3×3 for energies, which are extrapolated from a Gaussian smearing of 0.2 eV. Each energy had a search for lower electronic states. rev-vdW-DF2's also tested for a magnet, and the other methods have spin only where it found one. In a bond or a structure the slab's atoms are marked (s) and the layer's (l), and z is from the slab's highest atom under the layer alone. Atoms count as bonded within 1.22 times the sum of their covalent radii plus 0.1 Å, and hollows of different stacking aren't told apart. Wavenumbers are with the slab held still, so by the reduced mass the stretch of a bond to one of its atoms is too low, by up to about half where that atom is much the lighter. The layer is held still too, so the stretch of a heavy atom's bond to one of its light atoms can be several times too low. The layer's copies are spectators, and whatever the equation names is added to them. Every structure has that same count, which stay whole on the slab but are arranged anew, and its energy is taken against the layer alone, as its own search arranged it, which needn't be the lowest way. What is added can squeeze the spectators into the rest of a small cell, which can cost more than on a wide face at this coverage. Only a metal atom that is added, bare or in a complex, may bond to spectators, and not if one of its ligands is their like. Any other bond to one counts as another species, and so as another step. Whether such a layer would form, or last at a process's temperature, isn't tested here. Each reactant and product is at its lowest found, in a cell of its own with the whole layer. But Mo(CO)6* was sought by landing the free molecule, so a lower form may lie behind a barrier. A path may pass through such a form, and the values still count from the given one.", "the_layer_alone_in_rev-vdW-DF2": {"copies_by_their_bonds": {"C to 3 Mo; O to 1 Mo": 5, "C to 3 Mo; O to 2 Mo": 2, "C to 2 Mo": 1}}, "search": "The learned potential PET-MAD began 18 scans and 40 guesses with the bonds half made, tried tops in 80 further arrangements of the spectators, and refined the lowest. DFT tried 3 of its lowest paths, and a lower one may exist. Moves between sites, of the spectators too, are taken to be faster than the step.", "known_errors": ["Against 15 barriers of small molecules on Ru, Rh, Ir and NiAl, derived from measurements (three are those of functionals that match molecular beams, one of them RPBE), the mean absolute error was 0.41 eV (46% of the mean size) in rev-vdW-DF2, 0.50 (55%) in r²SCAN+rVV10, 0.35 (39%) in optB88-vdW and 0.16 (18%) in RPBE. On average rev-vdW-DF2 put the 7 from the gas 0.56 eV (77%) too low, the 5 splittings on the surface 0.29 eV (31%) too low and the 3 recombinations 0.28 eV (22%) too high. In rev-vdW-DF2, 29 differences between them of over 0.2 eV (0.87 on average) were 58% off, and 86% had the right sign. So rev-vdW-DF2 missed our pass mark (0.2 eV and 25%, with differences under 50% off and 85% right in sign). RPBE met it. Trends between faces are barely tested. No measured case had a halogen, a precursor or a large ligand, or was on Mo or a silicide.", "In all 26 whole reactions that were checked against tabulated enthalpies (of metal halides, carbonyls and RuO₄), all four methods put the way from the gaseous precursor to the film too far uphill, by a mean 1.6 to 1.9 eV a molecule (47% to 57% of the mean size). Their spread doesn't show this error, and how it's shared among the steps is unknown.", "That check is of clean faces. Among spectators only two values were checked, water's binding among O on Ru and CO's barrier to burning among O on Rh (with 0.44 of a layer, against the measured 0.5), and the mean absolute error was 0.18 eV (20% of the mean size) in rev-vdW-DF2, 0.33 (37%) in r²SCAN+rVV10, 0.18 (21%) in optB88-vdW and 0.27 (30%) in RPBE. These are too few for a pass.", "A lower arrangement may exist. A fragment that is no step's reactant has seldom had such a start.", "Of 161 random states and tops on covered faces, a search twice as long from another seed found one lower by over 0.1 eV for 29 (18%), by 1.12 eV at most, and only a higher one for 25. It found one for 1 of the 2 that had none.", "In 14 random cases with no spin in the narrower cells, VASP's r²SCAN+rVV10 gave the saddles' heights over their two ends within 0.008 eV of this program's on average (1.0% of their mean size), and 0.04 eV at worst."], "outcome": "The top is a saddle that was converged on DFT's forces, with a negative curvature along its mode. DFT relaxations from its two sides gave the structures before and after it. Those could stop at 0.05 eV/Å, so either may be a shelf and no true minimum.", "top_above_the_reactants_eV": {"covered": {"rev-vdW-DF2": 0.46, "r²SCAN+rVV10": 0.42, "optB88-vdW": 0.37, "RPBE": 0.34, "range": "0.12 eV, 30% of their mean size (0.09 eV without RPBE)"}, "clean": {"rev-vdW-DF2": 0.08, "r²SCAN+rVV10": 0.11, "optB88-vdW": 0.03, "RPBE": -0.08}}, "top_above_the_free_molecule_eV": {"covered": {"rev-vdW-DF2": -3.95, "r²SCAN+rVV10": -4.36, "optB88-vdW": -3.87, "RPBE": -1.61, "range": "2.75 eV, 80% of their mean size (0.49 eV without RPBE)", "signs": "agree"}, "clean": {"rev-vdW-DF2": -4.61, "r²SCAN+rVV10": -5.15, "optB88-vdW": -4.38, "RPBE": -2.14}}, "rise_of_the_top_from_the_clean_face_eV": {"rev-vdW-DF2": 0.66, "r²SCAN+rVV10": 0.79, "optB88-vdW": 0.5, "RPBE": 0.53, "range": "0.29 eV, 47% of their mean size (0.29 eV without RPBE)", "signs": "agree"}, "entrance": "PET-MAD pressed the molecule through the layer onto the slab and lifted it off in several ways, and DFT relaxed only the highest point of the lowest one or two, with the height of its centre held and springs that keep its bonds from stretching far, which can raise it. A point whose layer then moved by over 0.8 Å is passed over, so the easiest way in may be lower. It lay 4.3 Å from the slab, and at -0.30 eV against the free molecule in rev-vdW-DF2. So no clear barrier over the gas was seen, but the potential may hide one further in.", "rates": {"about": "By transition-state theory, at kT/h over the highest in free energy of the top and the two sides, with no tunnelling, diffusion or count of equivalent paths. Where two fragments meet, a constant is per site, and is to be multiplied by both coverages. The adsorbate's atoms vibrate harmonically on a rigid slab, with imaginary modes and those under 50 cm⁻¹ raised to that, which understates the entropy of what is loosely bound. They leave out the layer's own vibrations and the entropy of its arrangements. The products apart have no energy here, so no rise to them is counted.", "°C": [200, 300, 400], "forward": {"rev-vdW-DF2_zero_point_change_to_the_top_eV": 0.0, "rev-vdW-DF2_prefactor_over_the_top_at_300_°C_per_s": "5.3e+12", "log10_rate_constant_per_s": {"rev-vdW-DF2": [7.9, 8.7, 9.3], "r²SCAN+rVV10": [8.3, 9.1, 9.6], "optB88-vdW": [8.7, 9.5, 10.0], "RPBE": [9.1, 9.7, 10.2], "range": [1.2, 1.0, 0.9], "range_without_RPBE": [0.8, 0.8, 0.7]}}, "from_the_gas": {"about": "Of an ideal gas that is trapped at every collision, and then either leaves or takes this step, on 15 sites a nm². It assumes a free way to where the path begins, which may be a ready hole in the layer, so the real chance may be orders of magnitude lower.", "collisions_per_site_and_s_at_10_Pa": [5000.0, 4500.0, 4200.0], "log10_chance_per_collision_if_the_way_in_is_free": {"rev-vdW-DF2": [0.0, 0.0, 0.0], "r²SCAN+rVV10": [0.0, 0.0, 0.0], "optB88-vdW": [0.0, 0.0, 0.0], "RPBE": [0.0, 0.0, 0.0], "range": [0.0, 0.0, 0.0], "range_without_RPBE": [0.0, 0.0, 0.0]}}}, "in_rev-vdW-DF2": {"apart": {"Mo(CO)6*": "Mo to 4 Mo; C to 3 Mo (×3); O to 2 Mo; O to 1 Mo; O to 3 Mo"}, "along_the_path": {"before": {"eV_against_the_top_on_the_structures_mesh": -0.19, "parting_Mo1–C12_Å": 2.18, "bonded": "Mo to 4 Mo; C to 3 Mo (×2); O to 2 Mo; O to 3 Mo; C to 2 Mo; O to 1 Mo"}, "top": {"eV_against_the_top_on_the_structures_mesh": 0.0, "parting_Mo1–C12_Å": 2.8, "bonded": "Mo to 4 Mo; C to 3 Mo (×2); O to 2 Mo; O to 3 Mo; C to 2 Mo; O to 1 Mo"}, "after": {"eV_against_the_top_on_the_structures_mesh": -0.29, "parting_Mo1–C12_Å": 3.54, "bonded": "Mo to 4 Mo; C to 3 Mo (×3); O to 2 Mo; O to 3 Mo; O to 1 Mo"}}, "at_the_top": {"bonds_to_the_slab_Å": {"Mo1–Mo(s)": [2.7, 3.03, 3.12, 3.33], "C4–Mo(s)": [2.06, 2.31, 2.35], "O5–Mo(s)": [2.13, 2.32], "C6–Mo(s)": [2.11, 2.15, 2.36], "O7–Mo(s)": [2.26, 2.27, 2.39], "C12–Mo(s)": [2.0, 2.32], "O13–Mo(s)": [2.44]}, "own_bonds_Å": {"Mo1–C2": 2.05, "C2–O3": 1.15, "Mo1–C4": 2.24, "C4–O5": 1.35, "Mo1–C6": 2.21, "C6–O7": 1.35, "Mo1–C8": 2.01, "C8–O9": 1.15, "Mo1–C10": 2.05, "C10–O11": 1.15, "C12–O13": 1.21}, "bader_charge_e": -2.68, "bader_charges_e": {"Mo1": 1.2, "C2": 0.85, "O3": -1.09, "C4": -0.2, "O5": -1.05, "C6": -0.21, "O7": -1.08, "C8": 0.89, "O9": -1.08, "C10": 0.88, "O11": -1.07, "C12": 0.38, "O13": -1.1}, "work_function_eV": {"the_layer_alone": 5.67, "with_it": 5.83}, "wavenumbers_cm-1": "80i 41 49 58 68 75 83 102 113 151 153 193 230 251 262 297 325 342 369 376 386 392 398 399 414 429 432 454 474 493 515 536 553 1048 1053 1601 1983 1992 2021", "to_the_nearest_spectators_Å": ["O9–O(l) 3.06", "O7–C(l) 3.17", "O13–C(l) 3.19"], "structure_Å": "Mo1 0.00 0.00 2.25; C2 -1.79 -0.07 3.25; O3 -2.77 -0.10 3.85; C4 2.05 -0.09 1.33; O5 3.34 0.00 1.69; C6 -0.73 1.88 1.35; O7 -1.69 2.81 1.50; C8 0.71 1.29 3.61; O9 1.10 2.05 4.38; C10 0.77 -1.44 3.48; O11 1.22 -2.21 4.22; C12 -1.01 -2.51 1.56; O13 -0.95 -3.51 2.24; Mo(s) -1.28 -1.42 -0.09; Mo(s) -2.14 1.06 -0.06; Mo(s) 1.46 -1.45 -0.10; Mo(s) 0.68 1.21 -0.07; Mo(s) 3.35 1.22 -0.06; Mo(s) 4.22 -1.36 0.02; Mo(s) -0.22 3.82 0.11; Mo(s) -3.01 3.75 -0.07; Mo(s) -0.29 -4.02 -0.05; O(l) 3.59 3.07 2.91; C(l) 0.56 5.04 1.48; C(l) 1.62 -5.21 1.41"}}, "notes": ["Where a top lies below the reactants or the products, the barrier is only the rise to the higher of those."], "run_times": ["a search for a fragment's layers with the learned potential PET-MAD (166 atoms): 9,360 s on 16 vCPUs (AMD EPYC).", "anneals by molecular dynamics, and relaxations with a learned potential, and not DFT (116 atoms): 78 s on one shared H100.", "relaxations with a learned potential, and not DFT (116 atoms): 2 s on one shared H100.", "rev-vdW-DF2 relaxation of a slab in our DFT code, 4 runs (116 atoms): 185 to 273 s each on 16 vCPUs (AMD EPYC, Intel Xeon).", "rev-vdW-DF2 single point on a slab in our DFT code, with a search for lower electronic states, 4 runs (116 to 129 atoms): 101 to 1,274 s each on 16 vCPUs (AMD EPYC, Intel Xeon).", "a search for a fragment's poses with the learned potential PET-MAD (113 atoms): 598 s on 16 vCPUs (AMD EPYC).", "a search for a step's saddles with the learned potential PET-MAD, 2 runs (113 to 129 atoms): 1,809 to 3,099 s each on 16 vCPUs (AMD EPYC).", "a search for a fragment's poses among spectators with the learned potential PET-MAD (129 atoms): 1,699 s on 16 vCPUs (AMD EPYC).", "rev-vdW-DF2 search for a saddle and its ends in our DFT code, with the learned potential PET-MAD choosing the steps (129 atoms): 5,455 s on 16 vCPUs (Intel Xeon).", "r²SCAN+rVV10 single point on a slab in our DFT code, with a search for lower electronic states, 2 runs (116 to 129 atoms): 425 to 962 s each on 16 vCPUs (Intel Xeon).", "optB88-vdW single point on a slab in our DFT code, with a search for lower electronic states, 2 runs (116 to 129 atoms): 117 to 143 s each on 16 vCPUs (AMD EPYC).", "RPBE single point on a slab in our DFT code, with a search for lower electronic states, 2 runs (116 to 129 atoms): 134 to 497 s each on 16 vCPUs (Intel Xeon).", "rev-vdW-DF2 force constants of an adsorbate by finite differences in our DFT code, 3 runs (129 atoms): 1,033 to 1,629 s each on 16 vCPUs (AMD EPYC, Intel Xeon)."]}